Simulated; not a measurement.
{"formula": "RbCeAuS3", "space_group": "Cmcm", "property": "electric field gradients and quadrupole couplings", "method": {"name": "r²SCAN+rVV10", "program": "dft", "known_error": "These runs use's own PAW data, which differ from the ground state's."}, "notes": ["The gradients are for atoms at rest. Vzz is the tensor's principal value of largest size. A coupling is the size of eQVzz/h, for the isotope's tabulated quadrupole moment Q (Stone, IAEA, INDC(NDS)-0833, 2021). A site's number counts its element's sites in the structure's order.", "Spin–orbit coupling is left out, which can move the gradients at and beside Ce and Au. In our tests it moved some heavy elements' by next to nothing, and Bi's in Bi₂Se₃ by over half.", "The remaining notes are on the crystal's structure and ground state.", "r²SCAN leaves the 4f electron of trivalent Ce at the Fermi level, which can make an insulator a metal. A partly filled 4f shell has several states in r²SCAN, and a calculation can end in one that is up to 0.1 eV per atom above the lowest.", "With spin–orbit coupling a gap in r²SCAN+rVV10 is usually too narrow, so it needn't be nearer the real one than the gap without."], "caution": "Some of these results are doubtful; see the notes after them.", "structure": {"cell": {"a": 4.107, "b": 14.385, "c": 10.437}, "sites": [["Rb", "4c", 0, 0.2591, 0.25], ["Ce", "4a", 0, 0, 0], ["Au", "4c", 0, 0.5515, 0.25], ["S", "4c", 0, 0.9398, 0.25], ["S", "8f", 0, 0.3749, 0.542]], "relaxed_in": "r²SCAN+rVV10", "starting_structure": "a calculated one from the Alexandria database"}, "values": {"sites": {"Rb": {"Vzz_1e21_V_per_m2": 2.3, "asymmetry": 0.74, "isotope": "87Rb", "quadrupole_coupling_size_MHz": 7.43, "highest_NQR_line_MHz": 4.04}, "Ce": {"Vzz_1e21_V_per_m2": 8.89, "asymmetry": 0.15}, "Au": {"Vzz_1e21_V_per_m2": -16.8, "asymmetry": 0.18, "Vzz_axis": "along c", "isotope": "197Au", "quadrupole_coupling_size_MHz": 223, "highest_NQR_line_MHz": 112}, "S1": {"Vzz_1e21_V_per_m2": -5.7, "asymmetry": 0.9, "isotope": "33S", "quadrupole_coupling_size_MHz": 9.56, "highest_NQR_line_MHz": 5.39}, "S2": {"Vzz_1e21_V_per_m2": 8.77, "asymmetry": 0.01, "isotope": "33S", "quadrupole_coupling_size_MHz": 14.7, "highest_NQR_line_MHz": 7.36}}}, "ground_state": {"method": "r²SCAN+rVV10", "program": "dft", "energy_above_hull_meV_per_atom": 5, "magnetic_order": "none"}, "notes_on_the_results": {"notes": ["By Löwdin's projections in the DFT code, Au's d orbitals hold 9.65 electrons, and dxy + dx²−y² − (dxz + dyz)/2 − dz² is +0.10, with z along the axis of Vzz. These counts move charge from anions to cations, so they compare only between sites with like neighbours, and to about 0.03 electron. A positive imbalance makes Vzz more positive, but uneven p orbitals, which aren't counted, often outweigh it.", "The gradient at Au is less sure than the known error says. Those of linear gold(I) were 11 to 38% too small, and those of square-planar gold(III) up to 1.9 mm/s off, most of all where the measured one is near zero.", "Where the asymmetry is near 1, Vzz's sign and axis say little.", "The remaining notes are on the crystal's structure and ground state.", "At its size, the gap in r²SCAN+rVV10 is typically 20 to 40% too narrow, by our tests, and can be under half the real one.", "Its Ce comes out tetravalent, with no moment, which is doubtful in a compound without N, O, F or Cl: in our tests Ce was trivalent in all 30 such compounds that had a gap and a measured structure, though most of their formulas ask for that. So the real crystal, if it exists, may have moments on Ce, and then a narrower gap or none, whatever the method's usual error."]}, "run_times": {"this_property": ["r²SCAN+rVV10 single point with electric field gradients (12 atoms, 144 k-points): 22 s on 4 vCPUs (Intel Xeon).", "r²SCAN+rVV10 single point (12 atoms, 144 k-points): 1.8 min on 4 vCPUs (Intel Xeon).", "Together these used 8.7 vCPU-minutes."]}}